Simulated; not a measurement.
{"formula": "Sr2ZnO2BrCl", "space_group": "I4mm", "property": "effective masses", "method": {"name": "r²SCAN without spin–orbit coupling or phonons, as the bare bands' conductivity masses, averaged over each edge's carriers at 300 K", "program": "The DFT code and BoltzTraP2 26.3.1", "known_error": "In our tests against HSE06 with spin–orbit coupling, r²SCAN's mean masses were 8% off for the electrons of 12 semiconductors and 13% off for the holes of nine, which were mostly too light."}, "notes": ["A carrier's mass is the harmonic mean over directions.", "The distance to the next band is the least at one k-point, among the states within 0.1 eV of the edge.", "Values are capped at 50 mₑ. A heavier mass is only rough, and the interpolation's noise can make it far too light.", "Coordinates of k are in the reciprocal axes of the conventional cell.", "The remaining notes are on the crystal's structure and ground state.", "The gap of an oxide of Zn, Cd, In or tetravalent Sn in r²SCAN is often half the real one."], "structure": {"cell": {"a": 4.072, "c": 16.176}, "sites": [["Sr", "2a", 0, 0, 0], ["Sr", "2a", 0, 0, 0.2016], ["Zn", "2a", 0, 0, 0.6013], ["O", "4b", 0, 0.5, 0.0989], ["Br", "2a", 0, 0, 0.4136], ["Cl", "2a", 0, 0, 0.7686]], "relaxed_in": "r²SCAN", "starting_structure": "a calculated one from the Open Quantum Materials Database"}, "values": {"electron_mass_mₑ": 0.4, "electron_masses_by_direction_mₑ": {"in the ab plane": 0.33, "along c": 0.7}, "electron_density_of_states_mass_mₑ": 0.4, "effective_density_of_conduction_states_at_300_K_per_cm3": 6.4e+18, "conduction_bottom_at": "Γ", "distance_to_the_next_conduction_band_eV": 1.12, "hole_mass_mₑ": 0.74, "hole_masses_by_direction_mₑ": {"in the ab plane": 0.49, "along c": "over 50"}, "hole_density_of_states_mass_mₑ": 1.9, "effective_density_of_valence_states_at_300_K_per_cm3": 6.5e+19, "valence_top_at": "zone-boundary point k = (0.5, 0.5, 0)", "distance_to_the_next_valence_band_eV": 1.47}, "ground_state": {"method": "r²SCAN", "program": "dft", "energy_above_hull_meV_per_atom": 15, "magnetic_order": "none"}, "notes_on_the_results": {"notes": ["Holes, whose edge lies at the zone-boundary point k = (0.5, 0.5, 0): 0.49 mₑ in the ab plane and over 100000 along c, with a harmonic mean of 0.74. Their density-of-states mass, with all bands and valleys, is 1.89 mₑ. At the edge's own wavevector, the next band lies 1.53 eV lower. Among the states within 0.1 eV of the edge, that vertical distance falls to about 1.47 eV."]}, "run_times": {"this_property": ["r²SCAN single point with band energies, 5 runs (7 atoms, 64 k-points): from 8 s (bands at 1 k-point) to 35 s (bands at 180 k-points) on 4 vCPUs (Intel Xeon), summing to 95 s.", "r²SCAN single point with band energies, 2 runs (7 atoms, 64 k-points, bands at 320 k-points): 10 to 14 s each on 16 vCPUs (Intel Xeon).", "BoltzTraP2, band interpolation and Boltzmann transport (7 atoms, 2 bands, 333 irreducible k-points): 10 s on 4 vCPUs (Intel Xeon).", "Together these used 13 vCPU-minutes."]}}